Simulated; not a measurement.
{"formula": "NaMnGe2O6", "space_group": "C2/c", "property": "surface energy and band edges", "of": {"face": "(1 1 -1)", "termination": "NaO, with Ge at 0.44 Å beneath it as cut"}, "method": {"name": "r²SCAN+U (U = 1.7 eV on Mn) on a slab", "program": "dft", "known_error": "Magnets with a gap are untested, and on ten faces of other crystals ionisation energies were on average 0.8 eV too low in r²SCAN and 0.4 eV off in HSE06, and up to 1.7 and 1.1 too low. No slab in those tests had a U."}, "notes": ["The slab was started in the crystal's magnetic order, and no other was tried at the face.", "The band edges are the crystal's own, and leave out the face's states in the gap.", "The moments are sizes, for each element's outermost atoms, however deep those lie. Each is within a sphere whose radius is about 0.4 of its atom's shortest bond, so a change in that bond at the face changes the value by that alone.", "The cut breaks 11.7 Na–O (2.34 to 2.74 Å), 3.9 Ge–O (1.77 Å) and 3.9 Mn–O (1.98 Å) bonds per nm², for the two new faces together.", "The slab is bare and stoichiometric. A learned potential (PET-OMat) chose its cut and starting positions, from which r²SCAN+U relaxed it, with its middle held. A reconstruction may have been missed.", "The remaining notes are on the crystal's structure and ground state.", "In our tests on oxides, the gap in r²SCAN with a U missed measured ones by 0.5 eV on average, and was about as often too wide as too narrow.", "r²SCAN+U can choose the wrong magnetic order, or give one to a crystal that really has none."], "caution": "Some of these results are doubtful; see the notes after them.", "structure": {"cell": {"a": 9.854, "b": 8.716, "c": 5.597, "beta": 104.77}, "sites": [["Na", "4e", 0, 0.1967, 0.25], ["Mn", "4e", 0, 0.588, 0.25], ["Ge", "8f", 0.2083, 0.0932, 0.7564], ["O", "8f", 0.1092, 0.419, 0.1535], ["O", "8f", 0.1353, 0.0148, 0.9856], ["O", "8f", 0.1379, 0.2743, 0.6847]], "relaxed_in": "r²SCAN+U (U = 1.7 eV on Mn)", "starting_structure": "a calculated one from the Materials Project", "slab": {"atoms": 100, "thickness_A": 22.7, "surface_cell": {"a": 6.58, "b": 7.78, "gamma": 92.0}}}, "values": {"surface_energy_J_per_m2": 0.82, "ionisation_energy_eV": 6.19, "electron_affinity_eV": 5.01, "gap_at_face_eV": 0.93, "filled_surface_states_above_valence_top_eV": 0.24, "tensile_surface_stress_averaged_over_directions_N_per_m": 0.2, "outer_atoms_move_out_from_slab_middle_A": {"Na": 0.25, "O": -0.19}, "moment_within_spheres_of_topmost_atoms_μB": {"Mn": 3.28}, "their_moment_within_spheres_in_the_crystal_μB": {"Mn": 3.36}}, "ground_state": {"method": "r²SCAN+U", "program": "dft", "energy_above_hull_meV_per_atom": 3, "magnetic_order": "ferromagnetic"}, "notes_on_the_results": {"notes": ["Relaxing forms new Ge–O bonds of 1.85 Å in place of severed ones.", "It moves Ge atoms by up to 1.1 Å, so the values are of a face that has rearranged, and may no longer end as it was cut.", "A calculation of the band edges in HSE06 failed.", "In the slab's middle, the orbitals that have a U started from the crystal's own filling. Near its faces they went on from a thinner slab's, which had started from that too. The free atoms were slightly shaken. Some or all of the outer Mn ions ended in another filling than the crystal's. The outer ions' other fillings weren't searched, and one may lie lower."]}, "run_times": {"this_property": ["The learned potential PET-OMat, first guess at the structure, which DFT may not use (20 atoms): 9 s on 4 vCPUs (Intel Xeon).", "The learned potential PET-OMat, screening and relaxations of candidate slabs, 4 runs: from 1.7 min (at most 96 atoms, 1 face) to 10 min (at most 96 atoms, 13 faces) on 16 vCPUs (AMD EPYC), summing to 22 min.", "r²SCAN+U relaxation in a fixed cell, 11 runs (spin-polarised): from 21 s (20 atoms, 72 k-points, 5 steps) to 5.4 min (100 atoms, 12 k-points, cell with vacuum, 7 steps) on 16 vCPUs (AMD EPYC), summing to 17 min.", "r²SCAN+U single point, 5 runs (20 atoms, spin-polarised): from 23 s (4×4×4 k-mesh) to 2.0 min (160 k-points) on 4 vCPUs, summing to 4.5 min.", "r²SCAN+U single point, 11 runs (spin-polarised): from 27 s (40 atoms, 9 k-points, cell with vacuum) to 18 min (100 atoms, 70 k-points, cell with vacuum) on 16 vCPUs (AMD EPYC), summing to 36 min.", "r²SCAN+U single point with band energies, 3 runs (spin-polarised, cell with vacuum): from 3.2 min (60 atoms, 30 k-points, bands at 29 k-points) to 6.2 min (100 atoms, 20 k-points, bands at 20 k-points) on 16 vCPUs (AMD EPYC), summing to 15 min.", "r²SCAN+U single point with band energies (20 atoms, 32 k-points, bands at 1 k-point, spin-polarised): 16 s on 4 vCPUs (AMD EPYC).", "HSE06 single point (20 atoms, 32 k-points, spin-polarised): 24 s on 16 vCPUs (AMD EPYC).", "HSE06 single point (40 atoms, 9 k-points, spin-polarised, cell with vacuum): 35 min on 16 vCPUs (AMD EPYC).", "HSE06 single point, unfinished (60 atoms, 9 k-points, spin-polarised, cell with vacuum): 10 h on 16 vCPUs (AMD EPYC).", "Together these used 194 vCPU-hours.", "These runs were for 4 cuts of its faces together."]}}